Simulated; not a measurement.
{"formula": "CsRbPbCl4", "space_group": "I4mm", "property": "refractive index and optical absorption", "method": {"name": "r²SCAN+rVV10 by independent particles, moved to HSE06's gap, without excitons, local fields, phonons or spin–orbit coupling", "program": "dft", "known_error": "In our tests on 54 crystals with direct gaps over 1.2 eV, it missed the refractive index measured below the gap by 3% on average, while Abbe numbers were about a quarter too high, and absorption near the edge was often only half the measured."}, "notes": ["If p, d or f levels of Pb form a band edge, spin–orbit coupling mixes them, which can shrink the spread between polarisations.", "The onsets share the error of HSE06's gap. In our tests on ten halides of Tl or Pb, HSE06 without spin–orbit coupling missed the measured gap by 0.3 eV on average, either way.", "If this is a halide perovskite, its gap with the coupling is far too narrow: in our tests by 0.5 eV with germanium, and in static cubic cells by 1.1 to 2.1 with tin and 1.5 with lead.", "Coordinates of k are in the reciprocal axes of the conventional cell.", "The remaining notes are on the crystal's structure and ground state.", "Without spin–orbit coupling, the gap in r²SCAN+rVV10 of a halide of Tl or Pb is typically about 10% too narrow.", "With spin–orbit coupling a gap in r²SCAN+rVV10 is usually too narrow, so it needn't be nearer the real one than the gap without."], "caution": "Some of these results are doubtful; see the notes after them.", "values": {"refractive_index_at_long_wavelengths": 1.77, "electronic_permittivity": 3.14, "refractive_index_at_589_nm": 1.83, "refractive_index_at_589_nm_by_polarisation": {"across c": 1.86, "along c": 1.79}, "birefringence_at_long_wavelengths": 0.039, "birefringence_at_589_nm": 0.068, "abbe_number": 15, "onset_of_direct_absorption_at_1_per_μm_eV": 3.35, "onset_above_band_gap_eV": 0.0, "onset_of_direct_absorption_at_10_per_μm_eV": 3.89, "direct_absorption_at_589_nm_per_μm": 0, "efficiency_of_an_ideal_solar_cell_0.5_μm_thick_by_direct_absorption_percent": 2.0}, "structure": {"cell": {"a": 5.574, "c": 16.872}, "sites": [["Cs", "2a", 0, 0, 0], ["Rb", "2a", 0, 0, 0.2771], ["Pb", "2a", 0, 0, 0.6382], ["Cl", "2a", 0, 0, 0.4667], ["Cl", "2a", 0, 0, 0.8042], ["Cl", "4b", 0, 0.5, 0.1462]], "relaxed_in": "r²SCAN+rVV10", "starting_structure": "a calculated one from the Alexandria database"}, "ground_state": {"method": "r²SCAN+rVV10", "program": "dft", "energy_above_hull_meV_per_atom": 57, "magnetic_order": "none"}, "notes_on_the_results": {"notes": ["Every transition is moved up by 0.41 eV, which makes the least direct gap 3.35 eV, as in HSE06. That is also its band gap.", "The transition across r²SCAN+rVV10's least direct gap, at the zone-boundary point k = (0.5, 0.5, 0), is allowed: its Kane energy 2|p|²/m is 3.61 eV, as a mean over polarisations (5.4 across c and 0.00 along c). Another strong transition lies only 0.10 eV higher, and isn't counted.", "Some polarisation reaches 1 per μm at 3.35 eV, and at 4.42 eV all of them do, a spread of 1.07 eV. By axis, it is first reached at 3.35 eV across c and 4.42 eV along c.", "Up to 10 eV, the mean ε₂, smoothed by 0.1 eV, has peaks of 1.9 at 4.7 eV, 3.4 at 6.0 eV and 3.0 at 6.6 eV.", "Spin–orbit coupling, which is left out, narrows the least direct gap by 0.93 eV, and may move the onsets by as much. The Abbe number would be lower, with the edge so near to blue light. A solar cell's efficiency could be far from this one."]}, "run_times": {"this_property": ["HSE06 single point with band energies (7 atoms, 32 k-points, bands at 1 k-point): 11 s on 16 vCPUs (Intel Xeon).", "r²SCAN+rVV10 single point with independent-particle optics (7 atoms, 75 k-points, 75 bands, k·p interpolation between the k-points): 33 s on 4 vCPUs (Intel Xeon).", "r²SCAN+rVV10 single point with independent-particle optics (7 atoms, 75 k-points, 1 k-point for the optics, 18 empty bands): 27 s on 4 vCPUs (Intel Xeon).", "Together these used 6.9 vCPU-minutes."]}}